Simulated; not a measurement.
{"formula": "Cs3Sm2HoTe6", "space_group": "C2/m", "property": "refractive index and optical absorption", "method": {"name": "r²SCAN+rVV10 by independent particles, moved to HSE06's gap, without excitons, local fields, phonons or spin–orbit coupling", "program": "our DFT code", "known_error": "We have no test with 4f electrons held in the core, and in our tests on 54 other crystals with direct gaps over 1.2 eV, it missed the refractive index measured below the gap by 3% on average."}, "notes": ["If p, d or f levels of Te form a band edge, spin–orbit coupling mixes them, which can brighten a weak or forbidden transition, though not one that parity forbids. The 4f electrons of Sm and Ho are held in the core, so every transition from or to them is missing, and the real crystal can absorb light below these onsets.", "The onsets share the error of HSE06's gap. In our tests on six semiconductors with 4f electrons in the core, HSE06's gap was narrower than the measured one, mostly an edge of absorption, by 0.35 eV on average and by up to 0.6.", "Coordinates of k are in the reciprocal axes of the conventional cell.", "The remaining notes are on the crystal's structure and ground state.", "Sm and Ho are calculated as trivalent, with their 4f electrons held in the core, so those moments and levels are left out. Their PAW files are pslibrary's, regenerated with an added f projector that was set by agreement with VASP.", "Sm's empty 4f level may really lie below the conduction band, and narrow the gap.", "The gap in r²SCAN+rVV10 is typically 20 to 30% too narrow, by our tests.", "With spin–orbit coupling a gap in r²SCAN+rVV10 is usually too narrow, so it needn't be nearer the real one than the gap without.", "The ground state's values with spin–orbit coupling are our DFT code's without it, plus the changes that VASP finds in r²SCAN, since our DFT code can't add it with our PAW files that hold 4f electrons in the core."], "caution": "Some of these results are doubtful; see the notes after them.", "values": {"refractive_index_at_long_wavelengths": 2.48, "electronic_permittivity": 6.14, "refractive_index_at_589_nm": 2.79, "refractive_index_at_589_nm_by_polarisation": {"perpendicular to the ab plane": 2.63, "along b": 2.86, "along a": 2.86}, "birefringence_at_long_wavelengths": 0.121, "birefringence_at_589_nm": 0.233, "abbe_number": null, "onset_of_direct_absorption_at_1_per_μm_eV": 2.71, "onset_above_band_gap_eV": 0.84, "onset_of_direct_absorption_at_10_per_μm_eV": 2.8, "direct_absorption_at_589_nm_per_μm": 0, "efficiency_of_an_ideal_solar_cell_0.5_μm_thick_by_direct_absorption_percent": 5.7}, "structure": {"cell": {"a": 7.86, "b": 13.613, "c": 9.244, "beta": 106.47}, "sites": [["Cs", "2a", 0, 0, 0], ["Cs", "4g", 0, 0.3311, 0], ["Sm", "4h", 0, 0.1664, 0.5], ["Ho", "2d", 0, 0.5, 0.5], ["Te", "4i", 0.2372, 0, 0.6941], ["Te", "8j", 0.2281, 0.3362, 0.693]], "relaxed_in": "r²SCAN+rVV10", "starting_structure": "a calculated one from the Alexandria database"}, "ground_state": {"method": "r²SCAN+rVV10", "program": "our DFT code", "energy_above_hull_meV_per_atom": 2, "magnetic_order_without_4f_moments": "none"}, "notes_on_the_results": {"notes": ["Every transition is moved up by 0.42 eV, which makes the least direct gap 2.48 eV, as in HSE06. The band gap in HSE06 is 1.87 eV, and without phonons nothing is absorbed between the two.", "The transition across r²SCAN+rVV10's least direct gap, at a point near k = (0.51, 0.3, −0.45), is forbidden or nearly so: its Kane energy 2|p|²/m is under 0.01 eV. The first transition at that point whose mean Kane energy is 1 eV or more lies 0.31 eV higher.", "The polarisations' onsets lie close together: their spread, from where one reaches 1 per μm to where all do, is 0.03 eV.", "Up to 9 eV, the mean ε₂, smoothed by 0.1 eV, has peaks of 10 at 3.2 eV and 9.1 at 5.2 eV.", "The mean index rises by 0.4184 from 656 to 486 nm, for an Abbe number of 4.3, which doesn't count, since the crystal absorbs at or near those wavelengths.", "Sunlight (AM1.5G) offers 17.7 mA/cm² above the band gap of 1.87 eV, of which a film 500 nm thick on a mirror, with no reflection at its front, absorbs 4.0 by direct transitions. With only the radiative loss of a perfect absorber with that gap, a film's efficiency would be 5.7%. With so indirect a gap a real film also absorbs with a phonon's help, as silicon does, and could be far more efficient.", "Spin–orbit coupling, which is left out, narrows the least direct gap by an estimated 0.13 eV, and may move the onsets by as much. A solar cell's efficiency could be far from this one.", "The remaining notes are on the crystal's structure and ground state.", "The ground state's band edges weren't searched for again with spin–orbit coupling, so its gap with that may be too wide."]}, "run_times": {"this_property": ["Our DFT code, HSE06 single point with band energies (12 atoms, 36 k-points, bands at 6 k-points): 5.9 min on 32 vCPUs (Intel Xeon).", "Our DFT code, r²SCAN+rVV10 single point with independent-particle optics (12 atoms, 40 k-points, 20-point k-mesh for the optics, 173 bands, k·p interpolation between the k-points): 5.9 min on 4 vCPUs (Intel Xeon).", "Our DFT code, r²SCAN+rVV10 single point with independent-particle optics (12 atoms, 40 k-points, 1 k-point for the optics, 42 empty bands): 1.7 min on 4 vCPUs (Intel Xeon).", "Together these used 3.6 vCPU-hours."]}}